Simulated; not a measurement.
{"formula": "VO(SeO3)·H2O", "space_group": "P-1", "property": "one free layer's structure and bands, and the energy to peel it off the crystal", "method": {"name": "r²SCAN+U+rVV10 (U = 1 eV on V), with HSE06 for the gap that is marked so", "program": "dft", "known_error": "Layers with moments or a Hubbard U are all but untested against measurement, and in our tests of r²SCAN+rVV10 on others its exfoliation energies lay within the wide scatter of measurements for three crystals and 35% under the one measurement for a fourth, the gaps of 11 monolayers were on average a fifth narrower than tunnelling spectra give on a substrate (which itself narrows them), and the ionisation energies of three dichalcogenides were within 0.15 eV of the usual values on a substrate, so that with the narrow gaps their affinities came out 0.4 to 0.6 eV too large, while wide-gap BN's ionisation energy was 1.5 eV too small. Those tests were all without HSE06."}, "notes": ["The layers touch through hydrogen atoms and may be held by hydrogen bonds, which hold none of the crystals in our tests.", "The gap is called direct or indirect in the zone of the layer's magnetic cell.", "Here k is in the reciprocal vectors of the layer's cell.", "The layer's gap and levels depend on the Hubbard U, and on the program: in our tests on three such layers, two programs' gaps differed by 0.03 to 0.5 eV.", "The layer's values leave out spin–orbit coupling.", "The free layer keeps the order of spins that it has within the crystal, and no other was tried.", "The shortest contact between the crystal's layers is H–O.", "The layer was relaxed with about 14 Å of vacuum between its images, keeping its symmetry, and wasn't tested for distortions or unstable vibrations. Its cell is converged to about 0.3% by its stress, with any steps made between relaxations in fixed cells.", "The space group and the ground state are the bulk crystal's, as are the sizes of the errors in the later notes, though their warnings about the method hold for the layer too.", "The remaining notes are on the crystal's structure and ground state.", "r²SCAN+U+rVV10 can choose the wrong magnetic order, or give one to a crystal that really has none.", "A U can give moments to a compound with one d electron that really has none, as it does the metal SrVO₃, and VO₂, whose ions really pair."], "caution": "Some of these results are doubtful; see the notes after them.", "values": {"exfoliation_energy_meV_per_Å2": 31.8, "exfoliation_energy_meV_per_atom": 68, "exfoliation_energy_without_relaxing_the_layer_meV_per_Å2": 47.7, "layer_band_gap_eV": 2.24, "layer_gap_is_direct": null, "layer_least_direct_gap_eV": 2.31, "layer_least_direct_gap_at": "Γ", "layer_band_gap_hse06_eV": 3.81, "layer_ionisation_energy_eV": 5.56, "layer_electron_affinity_eV": 3.32, "layer_magnetic_order": "antiferromagnetic", "layer_thickness_between_outermost_nuclei_Å": 5.21, "layer_strain_when_freed_percent": {"least": -2.0, "greatest": 1.6}, "layer_spacing_in_the_crystal_Å": 5.02, "shortest_contact_between_layers_Å": 1.82}, "structure": {"free_layer": {"layer_group_in_its_standard_setting": "p-1", "cell": {"a": 6.356, "b": 12.329, "gamma": 102.82}, "columns": ["element", "x", "y", "height_Å", "moment_within_its_sphere_μB"], "atoms": [["V", 0.3148, 0.1412, -0.018, 0.71], ["V", 0.3148, 0.6412, -0.018, -0.71], ["V", 0.6852, 0.3588, 0.018, -0.71], ["V", 0.6852, 0.8588, 0.018, 0.71], ["H", 0.5859, 0.3757, -2.605, 0.0], ["H", 0.5859, 0.8758, -2.605, 0.0], ["H", 0.4887, 0.2509, -2.304, 0.0], ["H", 0.4887, 0.7509, -2.304, 0.0], ["H", 0.5113, 0.2491, 2.304, 0.0], ["H", 0.5113, 0.7491, 2.304, 0.0], ["H", 0.4141, 0.1242, 2.605, 0.0], ["H", 0.4141, 0.6242, 2.605, 0.0], ["Se", 0.8329, 0.1299, -0.823, 0.0], ["Se", 0.8329, 0.6299, -0.823, 0.0], ["Se", 0.1671, 0.3701, 0.823, 0.0], ["Se", 0.1671, 0.8701, 0.823, 0.0], ["O", 0.6191, 0.3095, -2.23, 0.0], ["O", 0.6191, 0.8095, -2.23, 0.0], ["O", 0.2929, 0.1194, -1.593, -0.12], ["O", 0.2929, 0.6194, -1.593, 0.12], ["O", 0.6847, 0.4993, -0.904, 0.0], ["O", 0.6847, 0.9992, -0.904, 0.0], ["O", 0.9936, 0.3713, -0.461, -0.01], ["O", 0.9936, 0.8713, -0.461, 0.01], ["O", 0.3538, 0.309, -0.038, -0.01], ["O", 0.3538, 0.8091, -0.038, 0.01], ["O", 0.6462, 0.191, 0.038, 0.01], ["O", 0.6462, 0.6909, 0.038, -0.01], ["O", 0.0064, 0.1287, 0.461, 0.01], ["O", 0.0064, 0.6287, 0.461, -0.01], ["O", 0.3152, 0.0008, 0.904, 0.0], ["O", 0.3152, 0.5008, 0.904, 0.0], ["O", 0.7071, 0.3806, 1.593, 0.12], ["O", 0.7071, 0.8806, 1.593, -0.12], ["O", 0.3809, 0.1905, 2.23, 0.0], ["O", 0.3809, 0.6905, 2.23, 0.0]], "relaxed_in": "r²SCAN+U+rVV10 (U = 1 eV on V)"}, "bulk_crystal": {"cell": {"a": 5.815, "b": 6.062, "c": 6.291, "alpha": 93.61, "beta": 101.22, "gamma": 116.16}, "sites": [["V", "2i", 0.2272, 0.2091, 0.1891], ["H", "2i", 0.3122, 0.7974, 0.0496], ["H", "2i", 0.4777, 0.8893, 0.2938], ["Se", "2i", 0.1524, 0.3082, 0.6596], ["O", "2i", 0.1105, 0.4016, 0.2102], ["O", "2i", 0.1271, 0.1111, 0.8584], ["O", "2i", 0.3071, 0.192, 0.5129], ["O", "2i", 0.3611, 0.9201, 0.1787], ["O", "2i", 0.3977, 0.5776, 0.8066]], "relaxed_in": "r²SCAN+U+rVV10 (U = 1 eV on V)", "starting_structure": "a calculated one from the Materials Project"}}, "ground_state": {"method": "r²SCAN+U+rVV10", "program": "dft", "energy_above_hull_meV_per_atom": 8, "magnetic_order": "antiferromagnetic", "kind_of_order_is_decided_in_this_method": false}, "notes_on_the_results": {"notes": ["The layer changes its shape when it's freed, with atoms moving by up to 1.4 Å.", "The layer's gap comes out indirect, with its valence top at k = (0.5, −0.5) and its conduction bottom at Γ, but by under 0.1 eV, too little for the method to settle.", "In HSE06, by the DFT code, at the same positions and without spin–orbit coupling, the layer's gap is 3.81 eV. The crystal's gap in HSE06 is 3.75 eV.", "The cell given is the layer's magnetic one, with 2 times the area of its chemical cell.", "Its electrons with a Hubbard U keep the orbitals that they fill in the crystal.", "The remaining notes are on the crystal's structure and ground state.", "The magnetic order is undecided, since the lowest states are too close to rank with confidence.", "The gap depends on the order: in r²SCAN+U+rVV10 and on the same k-points, another state, with a net moment of 1.0 μB per formula unit, has a gap that is 0.19 eV narrower."]}, "run_times": {"this_property": ["r²SCAN+U+rVV10 single point, 12 runs (36 atoms, spin-polarised): from 18 s (48 k-points) to 40 s (8 k-points, cell with vacuum) on 16 vCPUs (AMD EPYC), summing to 5.0 min.", "r²SCAN+U+rVV10 relaxation in a fixed cell, 7 runs (36 atoms, spin-polarised): from 52 s (48 k-points, 12 steps) to 2.0 min (8 k-points, cell with vacuum, 13 steps) on 16 vCPUs (AMD EPYC), summing to 9.0 min.", "r²SCAN+U+rVV10 single point with band energies, 2 runs (36 atoms, 8 k-points, spin-polarised, cell with vacuum): 2.4 min (bands at 43 k-points) and 3.3 min (bands at 52 k-points) on 16 vCPUs (AMD EPYC).", "HSE06 single point with band energies (36 atoms, 6 k-points, bands at 2 k-points, spin-polarised, cell with vacuum): 73 s on 32 vCPUs (AMD EPYC).", "HSE06 single point with band energies (36 atoms, 24 k-points, bands at 2 k-points, spin-polarised): 1.8 min on 16 vCPUs (AMD EPYC).", "Together these used 6.4 vCPU-hours."]}}